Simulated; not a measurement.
{"formula": "Rb2BaNpO5", "space_group": "Immm", "property": "electric field gradients and quadrupole couplings", "method": {"name": "r²SCAN+U (U = 1 eV on Np)", "program": "dft", "known_error": "In our tests on 74 crystals, none a known magnet or with a U, 83 quadrupole couplings lay typically 10% from the measured ones, but small ones can be far off, and in four salts with nearly degenerate d orbitals Fe's Mössbauer splittings were mostly 1.6 to 3 times too large."}, "notes": ["The gradients are for atoms at rest. Vzz is the tensor's principal value of largest size. A coupling is the size of eQVzz/h, for the isotope's tabulated quadrupole moment Q (Stone, IAEA, INDC(NDS)-0833, 2021). A site's number counts its element's sites in the structure's order.", "Spin–orbit coupling is left out, which can move the gradients at and beside Np. In our tests it moved some heavy elements' by next to nothing, and Bi's in Bi₂Se₃ by over half.", "The gradients are those of the magnetic state, whose order, uneven filling of the orbitals or slight distortion can give a site a gradient or an asymmetry that the structure's symmetry forbids. Where it makes a site's atoms differ, the largest is given. An NQR line leaves out the hyperfine field of that order, which would split it.", "The remaining notes are on the crystal's structure and ground state.", "The ground state's moments on neptunium are the spins alone, without the orbital moments that spin–orbit coupling brings. The real moments on neptunium, and their order, may be quite different, or they may vanish.", "With spin–orbit coupling a gap in r²SCAN+U is usually too narrow, so it needn't be nearer the real one than the gap without.", "r²SCAN+U can choose the wrong magnetic order, or give one to a crystal that really has none."], "caution": "Some of these results are doubtful; see the notes after them.", "values": {"sites": {"Rb": {"Vzz_1e21_V_per_m2": -8.78, "asymmetry": 0.02, "Vzz_axis": "along c (towards a neighbouring O)", "isotope": "87Rb", "quadrupole_coupling_size_MHz": 28.4, "highest_NQR_line_MHz": 14.2}, "Ba": {"Vzz_1e21_V_per_m2": 16.0, "asymmetry": 0.32, "isotope": "137Ba", "quadrupole_coupling_size_MHz": 91.1, "highest_NQR_line_MHz": 46.3}, "Np": {"Vzz_1e21_V_per_m2": null}, "O1": {"Vzz_1e21_V_per_m2": 2.24, "asymmetry": 0.93, "isotope": "17O", "quadrupole_coupling_size_MHz": 1.39, "highest_NQR_line_MHz": 0.37}, "O2": {"Vzz_1e21_V_per_m2": -2.34, "asymmetry": 0.74, "isotope": "17O", "quadrupole_coupling_size_MHz": 1.45, "highest_NQR_line_MHz": 0.401}}}, "structure": {"cell": {"a": 4.274, "b": 6.085, "c": 13.387}, "sites": [["Rb", "4i", 0, 0, 0.2795], ["Ba", "2b", 0, 0.5, 0.5], ["Np", "2d", 0.5, 0, 0.5], ["O", "2c", 0.5, 0.5, 0], ["O", "8l", 0, 0.2597, 0.1046]], "relaxed_in": "r²SCAN+U (U = 1 eV on Np)", "starting_structure": "a calculated one from the Alexandria database"}, "ground_state": {"method": "r²SCAN+U", "program": "dft", "energy_above_hull_meV_per_atom": 4, "magnetic_order": "antiferromagnetic"}, "notes_on_the_results": {"notes": ["In 10²¹ V/m², Vzz comes out as +15.1 (asymmetry 0.79) at Np. That isn't given as a value, since the f shell may be partly filled, and this calculation can't be relied on for which of its orbitals are filled.", "Where the asymmetry is near 1, Vzz's sign and axis say little.", "The remaining notes are on the crystal's structure and ground state.", "The electrons with a U may settle in several states, and this is the lowest that a search found in this cell."]}, "run_times": {"this_property": ["r²SCAN+U single point with electric field gradients (18 atoms, 120 k-points, spin-polarised): 24 s on 16 vCPUs (AMD EPYC)."]}}